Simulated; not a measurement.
{"formula": "NpHBr5", "space_group": "C2/c", "property": "effective masses", "method": {"name": "r²SCAN+rVV10 without spin–orbit coupling or phonons, as the bare bands' conductivity masses, averaged over each edge's carriers at 300 K", "program": "The DFT code and BoltzTraP2 26.3.1"}, "notes": ["A carrier's mass is the harmonic mean over directions.", "The distance to the next band is the least at one k-point, among the states within 0.1 eV of the edge.", "A density-of-states mass is that of one band with both spins which would hold as many carriers.", "The moments are held in their order, which a real crystal may have lost at 300 K. Another order, even of nearly the same energy, can halve or double a heavy mass.", "Values are capped at 50 mₑ. A heavier mass is only rough, and the interpolation's noise can make it far too light.", "In reality an actinide's 5f bands are much changed by spin–orbit coupling and by correlation, which are left out, so the figures for any edge that is made of them are only a rough guide.", "Coordinates of k are in the reciprocal axes of the conventional cell.", "The remaining notes are on the crystal's structure and ground state.", "A partly filled 5f shell has several states in r²SCAN, and a calculation can end in one that is up to 0.1 eV per atom above the lowest, with another gap and another ranking of the magnetic orders.", "The ground state's moments on neptunium are the spins alone, without the orbital moments that spin–orbit coupling brings. The real moments on neptunium, and their order, may be quite different, or they may vanish.", "r²SCAN puts the filled 5f levels of neptunium too high and the empty ones too low, so the real gap may be much wider than r²SCAN's, as it was by 1.5 to 2 eV in our tests of three dioxides.", "r²SCAN+rVV10 can choose the wrong magnetic order, or give one to a crystal that really has none."], "caution": "Some of these results are doubtful; see the notes after them.", "values": {"electron_mass_mₑ": 9.4, "electron_masses_by_direction_mₑ": {"along [101]": 3.4, "along b": "over 50", "at 17° from [10−1]": "over 50"}, "electron_mass_within_layers_mₑ": 6.5, "electron_density_of_states_mass_mₑ": 10, "effective_density_of_conduction_states_at_300_K_per_cm3": 8.3e+20, "conduction_bottom_at": "Γ", "distance_to_the_next_conduction_band_of_its_spin_eV": 0.0, "distance_to_the_conduction_bottom_of_the_other_spin_eV": 0.73, "hole_mass_mₑ": 3.2, "hole_masses_by_direction_mₑ": {"at 2° from c": 2.0, "at 2° from the normal to the bc plane": 2.3, "along b": "over 50"}, "hole_mass_within_layers_mₑ": 2.1, "hole_density_of_states_mass_mₑ": 2.7, "effective_density_of_valence_states_at_300_K_per_cm3": 1.1e+20, "valence_top_at": "zone-boundary point k = (0, 1, 0)", "distance_to_the_next_valence_band_of_its_spin_eV": 0.08, "distance_to_the_valence_top_of_the_other_spin_eV": 0.62}, "structure": {"cell": {"a": 7.159, "b": 13.198, "c": 9.533, "beta": 107.25}, "sites": [["Np", "4c", 0.25, 0.25, 0], ["H", "4e", 0, 0.149, 0.25], ["Br", "4e", 0, 0.65, 0.25], ["Br", "8f", 0.0596, 0.1422, 0.4365], ["Br", "8f", 0.2013, 0.4041, 0.1639]], "relaxed_in": "r²SCAN+rVV10", "starting_structure": "a calculated one from the Alexandria database"}, "ground_state": {"method": "r²SCAN+rVV10", "program": "dft", "energy_above_hull_meV_per_atom": 30, "magnetic_order": "ferromagnetic", "kind_of_order_is_decided_in_this_method": false}, "notes_on_the_results": {"notes": ["The conduction band comes within 0.02 eV of its bottom at the zone-boundary point k = (0, 1, 0) too.", "Electrons, whose edge lies at Γ: 3.36 mₑ along [101], 72 along b and 120 at 17° from [10−1], with a harmonic mean of 9.37. Within the layers the mass runs from 3.36 mₑ along [101] to 120 at 17° from [10−1], with a harmonic mean of 6.53, or 6.30 with the heavier counted as 50. Their band comes within 0.02 eV of that edge at the zone-boundary point k = (0, 1, 0), where the gap counts as direct. Their density-of-states mass, that of one band with both spins which would hold as many carriers as all their valleys do, is 10.3 mₑ. At the edge's own wavevector, the next band of its spin lies 0.15 eV higher. Among the states within 0.1 eV of the edge, that vertical distance falls to zero. The other spin's edge lies about 0.73 eV higher.", "Holes, whose edge lies at the zone-boundary point k = (0, 1, 0): 2.00 mₑ at 2° from c, 2.32 at 2° from the normal to the bc plane and 87 along b, with a harmonic mean of 3.19. Within the layers the mass runs from 2.00 mₑ at 2° from c to 2.32 at 2° from the normal to the bc plane, with a harmonic mean of 2.15. Their density-of-states mass, that of one band with both spins which would hold as many carriers as all their valleys do, is 2.67 mₑ. At the edge's own wavevector, the next band of its spin lies 0.30 eV lower. Among the states within 0.1 eV of the edge, that vertical distance falls to about 0.08 eV. The other spin's edge lies about 0.62 eV lower.", "The gap of these bands, 1.27 eV, is well under HSE06's, 2.52, so their edges may be other states than the real ones, or have other shapes.", "The remaining notes are on the crystal's structure and ground state.", "The magnetic order is undecided, since the lowest states are too close to rank with confidence."], "on_the_method": {"known_error": "We have no test on magnets or on bands as narrow as its electrons' and holes', whose masses depend strongly on the functional, and whose real carriers often hop as small polarons."}}, "run_times": {"this_property": ["r²SCAN+rVV10 single point with band energies, 5 runs (14 atoms, 96 k-points, spin-polarised): from 72 s (bands at 263 k-points) to 2.4 min (bands at 320 k-points) on 16 vCPUs, summing to 8.3 min.", "BoltzTraP2, band interpolation and Boltzmann transport (14 atoms, 12 bands, 533 irreducible k-points): 7 s on 4 vCPUs (Intel Xeon).", "Together these used 2.2 vCPU-hours."]}}